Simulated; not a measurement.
{"formula": "BaCuSF", "space_group": "P4/nmm", "property": "relaxed structure and ground state", "method": {"name": "vdW-DF2", "program": "VASP 6.6.1", "in_general": "The crystal is relaxed with density functional theory in VASP, a plane-wave PAW code, using vdW-DF2, a nonlocal van der Waals functional, with spin. DFT starts from a learned potential's guess (PET-MAD or PET-OMat) where that lies near the starting structure, and from the starting structure too where the guess goes far. A few collinear magnetic orders are tried wherever a moment survives, and the relaxation keeps the starting symmetry unless such an order lowers it. All this is at 0 K, for perfectly ordered crystals, without zero-point energy, spin–orbit coupling or a Hubbard U. VASP gives the energies, forces and stresses, and our own optimiser moves the atoms and the cell, with the stress corrected for the finite cutoff."}, "values": {"volume_Å3_per_atom": 20.95, "density_g_per_cm3": 4.99, "formation_energy_eV_per_atom": -2.25, "band_gap_eV": 1.4, "least_direct_gap_eV": 1.4, "magnetic_order": "none"}, "structure": {"origin_choice": 2, "cell": {"a": 4.255, "c": 9.257}, "sites": [["Ba", "2c", 0.25, 0.25, 0.3248], ["Cu", "2a", 0.75, 0.25, 0], ["S", "2c", 0.25, 0.25, 0.849], ["F", "2b", 0.75, 0.25, 0.5]], "relaxed_in": "vdW-DF2", "starting_structure": "a calculated one from the Materials Project", "before_relaxation": {"space_group": "P4/nmm", "origin_choice": 2, "cell": {"a": 4.13, "c": 9.106}, "sites": [["Ba", "2c", 0.25, 0.25, 0.3199], ["Cu", "2a", 0.75, 0.25, 0], ["S", "2c", 0.25, 0.25, 0.8565], ["F", "2b", 0.75, 0.25, 0.5]]}}, "notes_on_the_results": {"notes": ["Relaxed BaCuSF: space group P4/nmm, 8 atoms in the primitive cell, 20.95 Å³ per atom, 4.99 g/cm³", "Neighbours: Ba has 4 F at 2.68 Å and 4 S at 3.41 Å. Cu has 4 S at 2.55 Å and 4 Cu at 3.01 Å [CuS₄ tetrahedron]. S has 4 Cu at 2.55 Å and 4 Ba at 3.41 Å. F has 4 Ba at 2.68 Å. The shortest Ba–Cu distance is 3.68 Å.", "Formation energy: −2.250 eV per atom, from bcc Ba (space group Im-3m), fcc Cu (space group Fm-3m), orthorhombic S₈ (space group Fddd) and F₂ molecules.", "Magnetism: no moments survive from a start with parallel spins.", "Band gap (vdW-DF2): 1.40 eV, direct, at Γ."]}, "run_times": {"this_calculation": ["VASP, vdW-DF2 single point, 2 runs (8 atoms): 32 s (32 k-points, spin-polarised, light settings) and 46 s (128 k-points) on 16 vCPUs (AMD EPYC).", "The learned potential PET-OMat, finite-difference Hessian to precondition DFT's relaxation (8 atoms): 8 s on 4 vCPUs (AMD EPYC).", "VASP, vdW-DF2 relaxation (8 atoms, 32 k-points, 4 steps): 1.9 min on 16 vCPUs (Intel Xeon).", "VASP, vdW-DF2 single point with band energies (8 atoms, 64 k-points, bands at 61 k-points): 62 s on 16 vCPUs (AMD EPYC).", "Together these used 68 vCPU-minutes."]}}